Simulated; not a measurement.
{"series": "H replaced by I, on Si(100)-(2×1), with one H on each dimer atom", "what_changes": "the coverage", "about": "These values are gathered from the members' own records, and the series may have further members that aren't given here. A pair of members is compared in the methods that have both. The methods disagree on it if two put it in opposite orders, each by more than any stated margin, and it's otherwise too close to tell if one is within that margin. Signs are counted likewise. A percentage is null where the mean size is within the margin. Agreement between methods doesn't show that they're right.", "quantities": [{"quantity": "the mean energy of H(surface) + HI(g) → I(surface) + H₂(g), in eV", "methods_and_checks": ["r²SCAN+rVV10, on the lowest structures that a search on learned potentials and DFT's relaxations found. A mean or a change counts from the starting surface. RPBE, rev-vdW-DF2 and HSE06 are single points on the r²SCAN+rVV10 structures and lattice, and of those only rev-vdW-DF2 has dispersion. The cell keeps the untreated lattice, so a modified layer can be strained. Energies have no zero-point, thermal or spin–orbit terms, and none is a barrier. Against measurements, r²SCAN+rVV10 overbound atoms on metals by a mean 12% of their bonds (28% for halogens), where RPBE erred by 5%, and its shifts of levels were off by 38%. Both missed our marks. No binding energy was checked on a semiconductor."], "members": [{"member": "0.8 per nm², or 1/8 for each (1×1) cell of the unreconstructed face", "note": "The added atoms lie on the surface, and break none of its back bonds.", "r²SCAN+rVV10": -0.96, "RPBE": -0.68, "rev-vdW-DF2": -0.96, "HSE06": -0.73}, {"member": "1.7 per nm², or 1/4 for each (1×1) cell of the unreconstructed face", "note": "The added atoms lie on the surface, and break none of its back bonds.", "r²SCAN+rVV10": -0.96, "RPBE": -0.68, "rev-vdW-DF2": -0.96, "HSE06": -0.73}, {"member": "3.4 per nm², or 1/2 for each (1×1) cell of the unreconstructed face", "note": "The added atoms lie on the surface, and break none of its back bonds.", "r²SCAN+rVV10": -0.97, "RPBE": -0.66, "rev-vdW-DF2": -0.96, "HSE06": -0.71}, {"member": "5.1 per nm², or 3/4 for each (1×1) cell of the unreconstructed face", "note": "The added atoms lie on the surface, and break none of its back bonds.", "r²SCAN+rVV10": -0.89, "RPBE": -0.54, "rev-vdW-DF2": -0.89, "HSE06": -0.62}, {"member": "6.8 per nm², or 1 for each (1×1) cell of the unreconstructed face", "note": "The added atoms lie on the surface, and break none of its back bonds.", "r²SCAN+rVV10": -0.8, "RPBE": -0.38, "rev-vdW-DF2": -0.79, "HSE06": -0.5}], "agreement": {"margin": 0.03, "all methods": {"on_each_member's_sign": {"agree": 5, "disagree": 0}, "on_each_pair's_order": {"agree": 7, "disagree": 0, "too_close_to_tell": 3}}, "RPBE against r²SCAN+rVV10": {"on_each_member's_sign": {"agree": 5, "disagree": 0}, "on_each_pair's_order": {"agree": 7, "disagree": 0, "too_close_to_tell": 3}, "mean_difference": 0.328, "mean_absolute_difference_as_percent_of_the_mean_size": 35.8, "mean_absolute_difference_in_changes_between_members_as_percent_of_their_mean_size": 85.4}, "rev-vdW-DF2 against r²SCAN+rVV10": {"on_each_member's_sign": {"agree": 5, "disagree": 0}, "on_each_pair's_order": {"agree": 7, "disagree": 0, "too_close_to_tell": 3}, "mean_difference": 0.004, "mean_absolute_difference_as_percent_of_the_mean_size": 0.4, "mean_absolute_difference_in_changes_between_members_as_percent_of_their_mean_size": 7.3}, "HSE06 against r²SCAN+rVV10": {"on_each_member's_sign": {"agree": 5, "disagree": 0}, "on_each_pair's_order": {"agree": 7, "disagree": 0, "too_close_to_tell": 3}, "mean_difference": 0.258, "mean_absolute_difference_as_percent_of_the_mean_size": 28.2, "mean_absolute_difference_in_changes_between_members_as_percent_of_their_mean_size": 43.9}}}, {"quantity": "the rise of the vacuum level over the slab's inside, in eV", "methods_and_checks": ["r²SCAN+rVV10, on the lowest structures that a search on learned potentials and DFT's relaxations found. A mean or a change counts from the starting surface. RPBE, rev-vdW-DF2 and HSE06 are single points on the r²SCAN+rVV10 structures and lattice, and of those only rev-vdW-DF2 has dispersion. The cell keeps the untreated lattice, so a modified layer can be strained. Energies have no zero-point, thermal or spin–orbit terms, and none is a barrier. Against measurements, r²SCAN+rVV10 overbound atoms on metals by a mean 12% of their bonds (28% for halogens), where RPBE erred by 5%, and its shifts of levels were off by 38%. Both missed our marks. No binding energy was checked on a semiconductor."], "members": [{"member": "0.8 per nm², or 1/8 for each (1×1) cell of the unreconstructed face", "r²SCAN+rVV10": 0.19, "RPBE": 0.18, "rev-vdW-DF2": 0.18, "HSE06": 0.21}, {"member": "1.7 per nm², or 1/4 for each (1×1) cell of the unreconstructed face", "r²SCAN+rVV10": 0.35, "RPBE": 0.32, "rev-vdW-DF2": 0.32, "HSE06": 0.38}, {"member": "3.4 per nm², or 1/2 for each (1×1) cell of the unreconstructed face", "r²SCAN+rVV10": 0.52, "RPBE": 0.47, "rev-vdW-DF2": 0.47, "HSE06": 0.57}, {"member": "5.1 per nm², or 3/4 for each (1×1) cell of the unreconstructed face", "r²SCAN+rVV10": 0.53, "RPBE": 0.44, "rev-vdW-DF2": 0.46, "HSE06": 0.58}, {"member": "6.8 per nm², or 1 for each (1×1) cell of the unreconstructed face", "r²SCAN+rVV10": 0.5, "RPBE": 0.39, "rev-vdW-DF2": 0.43, "HSE06": 0.56}], "agreement": {"margin": 0.03, "all methods": {"on_each_member's_sign": {"agree": 5, "disagree": 0}, "on_each_pair's_order": {"agree": 7, "disagree": 0, "too_close_to_tell": 3}}, "RPBE against r²SCAN+rVV10": {"on_each_member's_sign": {"agree": 5, "disagree": 0}, "on_each_pair's_order": {"agree": 7, "disagree": 0, "too_close_to_tell": 3}, "mean_difference": -0.058, "mean_absolute_difference_as_percent_of_the_mean_size": 13.9, "mean_absolute_difference_in_changes_between_members_as_percent_of_their_mean_size": 30.6}, "rev-vdW-DF2 against r²SCAN+rVV10": {"on_each_member's_sign": {"agree": 5, "disagree": 0}, "on_each_pair's_order": {"agree": 7, "disagree": 0, "too_close_to_tell": 3}, "mean_difference": -0.046, "mean_absolute_difference_as_percent_of_the_mean_size": 11.0, "mean_absolute_difference_in_changes_between_members_as_percent_of_their_mean_size": 18.8}, "HSE06 against r²SCAN+rVV10": {"on_each_member's_sign": {"agree": 5, "disagree": 0}, "on_each_pair's_order": {"agree": 7, "disagree": 0, "too_close_to_tell": 3}, "mean_difference": 0.042, "mean_absolute_difference_as_percent_of_the_mean_size": 10.0, "mean_absolute_difference_in_changes_between_members_as_percent_of_their_mean_size": 11.8}}}, {"quantity": "the energy to take off SiI(g), in eV", "methods_and_checks": ["r²SCAN+rVV10. Each value is one local removal from the lowest structure that a search found, with ligands from within 5 Å. What stays behind was only relaxed, so a value is an upper bound, and can jump by several eV between members with the atom that was within reach and how well its hole heals. All the methods share those structures, so their agreement doesn't make such a jump a trend in etching. None has been checked against a measurement. RPBE, rev-vdW-DF2 and HSE06 are single points on the r²SCAN+rVV10 structures and lattice, and of those only rev-vdW-DF2 has dispersion. The cell keeps the untreated lattice, so a modified layer can be strained. Energies have no zero-point, thermal or spin–orbit terms, and none is a barrier."], "members": [{"member": "0.8 per nm², or 1/8 for each (1×1) cell of the unreconstructed face", "note": "Bonds cut: 3 Si–Si, 1 Si–H and 1 Si–I. It had none of its 1 ligand, and took 1 from other atoms.", "r²SCAN+rVV10": 6.21, "RPBE": 5.13, "rev-vdW-DF2": 5.77, "HSE06": 6.05}, {"member": "1.7 per nm², or 1/4 for each (1×1) cell of the unreconstructed face", "note": "Bonds cut: 3 Si–Si. It had 1 of its 1 ligand already.", "r²SCAN+rVV10": 6.41, "RPBE": 5.29, "rev-vdW-DF2": 5.98, "HSE06": 6.21}, {"member": "3.4 per nm², or 1/2 for each (1×1) cell of the unreconstructed face", "note": "Bonds cut: 3 Si–Si. It had 1 of its 1 ligand already.", "r²SCAN+rVV10": 6.44, "RPBE": 5.25, "rev-vdW-DF2": 6.01, "HSE06": 6.19}, {"member": "5.1 per nm², or 3/4 for each (1×1) cell of the unreconstructed face", "note": "Bonds cut: 3 Si–Si. It had 1 of its 1 ligand already.", "r²SCAN+rVV10": 6.11, "RPBE": 4.73, "rev-vdW-DF2": 5.64, "HSE06": 5.8}, {"member": "6.8 per nm², or 1 for each (1×1) cell of the unreconstructed face", "note": "Bonds cut: 3 Si–Si. It had 1 of its 1 ligand already.", "r²SCAN+rVV10": 5.55, "RPBE": 3.94, "rev-vdW-DF2": 5.06, "HSE06": 5.12}], "agreement": {"margin": 0.03, "all methods": {"on_each_member's_sign": {"agree": 5, "disagree": 0}, "on_each_pair's_order": {"agree": 9, "disagree": 0, "too_close_to_tell": 1}}, "RPBE against r²SCAN+rVV10": {"on_each_member's_sign": {"agree": 5, "disagree": 0}, "on_each_pair's_order": {"agree": 9, "disagree": 0, "too_close_to_tell": 1}, "mean_difference": -1.28, "mean_absolute_difference_as_percent_of_the_mean_size": 20.8, "mean_absolute_difference_in_changes_between_members_as_percent_of_their_mean_size": 63.5}, "rev-vdW-DF2 against r²SCAN+rVV10": {"on_each_member's_sign": {"agree": 5, "disagree": 0}, "on_each_pair's_order": {"agree": 9, "disagree": 0, "too_close_to_tell": 1}, "mean_difference": -0.452, "mean_absolute_difference_as_percent_of_the_mean_size": 7.4, "mean_absolute_difference_in_changes_between_members_as_percent_of_their_mean_size": 7.7}, "HSE06 against r²SCAN+rVV10": {"on_each_member's_sign": {"agree": 5, "disagree": 0}, "on_each_pair's_order": {"agree": 9, "disagree": 0, "too_close_to_tell": 1}, "mean_difference": -0.27, "mean_absolute_difference_as_percent_of_the_mean_size": 4.4, "mean_absolute_difference_in_changes_between_members_as_percent_of_their_mean_size": 31.2}}}, {"quantity": "the energy to take off SiI₂(g), in eV", "methods_and_checks": ["r²SCAN+rVV10. Each value is one local removal from the lowest structure that a search found, with ligands from within 5 Å. What stays behind was only relaxed, so a value is an upper bound, and can jump by several eV between members with the atom that was within reach and how well its hole heals. All the methods share those structures, so their agreement doesn't make such a jump a trend in etching. None has been checked against a measurement. RPBE, rev-vdW-DF2 and HSE06 are single points on the r²SCAN+rVV10 structures and lattice, and of those only rev-vdW-DF2 has dispersion. The cell keeps the untreated lattice, so a modified layer can be strained. Energies have no zero-point, thermal or spin–orbit terms, and none is a barrier."], "members": [{"member": "1.7 per nm², or 1/4 for each (1×1) cell of the unreconstructed face", "note": "Bonds cut: 3 Si–Si, 1 Si–H and 2 Si–I. It had none of its 2 ligands, and took 2 from other atoms.", "r²SCAN+rVV10": 6.14, "RPBE": 4.86, "rev-vdW-DF2": 5.66, "HSE06": 5.9}, {"member": "3.4 per nm², or 1/2 for each (1×1) cell of the unreconstructed face", "note": "Bonds cut: 3 Si–Si, 1 Si–H and 2 Si–I. It had none of its 2 ligands, and took 2 from other atoms.", "r²SCAN+rVV10": 6.37, "RPBE": 4.77, "rev-vdW-DF2": 5.68, "HSE06": 5.84}, {"member": "5.1 per nm², or 3/4 for each (1×1) cell of the unreconstructed face", "note": "Bonds cut: 3 Si–Si and 1 Si–I. It had 1 of its 2 ligands, and took 1 from other atoms.", "r²SCAN+rVV10": 5.82, "RPBE": 3.86, "rev-vdW-DF2": 5.06, "HSE06": 5.21}, {"member": "6.8 per nm², or 1 for each (1×1) cell of the unreconstructed face", "note": "Bonds cut: 3 Si–Si and 1 Si–I. It had 1 of its 2 ligands, and took 1 from other atoms.", "r²SCAN+rVV10": 5.27, "RPBE": 2.84, "rev-vdW-DF2": 4.49, "HSE06": 4.44}], "agreement": {"margin": 0.03, "all methods": {"on_each_member's_sign": {"agree": 4, "disagree": 0}, "on_each_pair's_order": {"agree": 5, "disagree": 1}}, "RPBE against r²SCAN+rVV10": {"on_each_member's_sign": {"agree": 4, "disagree": 0}, "on_each_pair's_order": {"agree": 5, "disagree": 1}, "mean_difference": -1.82, "mean_absolute_difference_as_percent_of_the_mean_size": 30.8, "mean_absolute_difference_in_changes_between_members_as_percent_of_their_mean_size": 105.2}, "rev-vdW-DF2 against r²SCAN+rVV10": {"on_each_member's_sign": {"agree": 4, "disagree": 0}, "on_each_pair's_order": {"agree": 5, "disagree": 0, "too_close_to_tell": 1}, "mean_difference": -0.677, "mean_absolute_difference_as_percent_of_the_mean_size": 11.5, "mean_absolute_difference_in_changes_between_members_as_percent_of_their_mean_size": 26.8}, "HSE06 against r²SCAN+rVV10": {"on_each_member's_sign": {"agree": 4, "disagree": 0}, "on_each_pair's_order": {"agree": 5, "disagree": 1}, "mean_difference": -0.552, "mean_absolute_difference_as_percent_of_the_mean_size": 9.4, "mean_absolute_difference_in_changes_between_members_as_percent_of_their_mean_size": 51.1}}}, {"quantity": "the energy to take off SiI₄(g), in eV", "methods_and_checks": ["r²SCAN+rVV10. Each value is one local removal from the lowest structure that a search found, with ligands from within 5 Å. What stays behind was only relaxed, so a value is an upper bound, and can jump by several eV between members with the atom that was within reach and how well its hole heals. All the methods share those structures, so their agreement doesn't make such a jump a trend in etching. None has been checked against a measurement. RPBE, rev-vdW-DF2 and HSE06 are single points on the r²SCAN+rVV10 structures and lattice, and of those only rev-vdW-DF2 has dispersion. The cell keeps the untreated lattice, so a modified layer can be strained. Energies have no zero-point, thermal or spin–orbit terms, and none is a barrier."], "members": [{"member": "3.4 per nm², or 1/2 for each (1×1) cell of the unreconstructed face", "note": "Bonds cut: 3 Si–Si, 1 Si–H and 4 Si–I. It had none of its 4 ligands, and took 4 from other atoms. With the rest in its lowest known form it would be 7.09 eV in r²SCAN+rVV10.", "r²SCAN+rVV10": 7.61, "RPBE": 5.94, "rev-vdW-DF2": 7.24, "HSE06": 7.02}, {"member": "5.1 per nm², or 3/4 for each (1×1) cell of the unreconstructed face", "note": "Bonds cut: 3 Si–Si and 3 Si–I. It had 1 of its 4 ligands, and took 3 from other atoms.", "r²SCAN+rVV10": 6.99, "RPBE": 4.78, "rev-vdW-DF2": 6.42, "HSE06": 6.16}, {"member": "6.8 per nm², or 1 for each (1×1) cell of the unreconstructed face", "note": "Bonds cut: 3 Si–Si and 3 Si–I. It had 1 of its 4 ligands, and took 3 from other atoms. With the rest in its lowest known form it would be 5.93 eV in r²SCAN+rVV10.", "r²SCAN+rVV10": 6.06, "RPBE": 3.16, "rev-vdW-DF2": 5.33, "HSE06": 5.08}], "agreement": {"margin": 0.03, "all methods": {"on_each_member's_sign": {"agree": 3, "disagree": 0}, "on_each_pair's_order": {"agree": 3, "disagree": 0}}, "RPBE against r²SCAN+rVV10": {"on_each_member's_sign": {"agree": 3, "disagree": 0}, "on_each_pair's_order": {"agree": 3, "disagree": 0}, "mean_difference": -2.26, "mean_absolute_difference_as_percent_of_the_mean_size": 32.8, "mean_absolute_difference_in_changes_between_members_as_percent_of_their_mean_size": 79.4}, "rev-vdW-DF2 against r²SCAN+rVV10": {"on_each_member's_sign": {"agree": 3, "disagree": 0}, "on_each_pair's_order": {"agree": 3, "disagree": 0}, "mean_difference": -0.557, "mean_absolute_difference_as_percent_of_the_mean_size": 8.1, "mean_absolute_difference_in_changes_between_members_as_percent_of_their_mean_size": 23.2}, "HSE06 against r²SCAN+rVV10": {"on_each_member's_sign": {"agree": 3, "disagree": 0}, "on_each_pair's_order": {"agree": 3, "disagree": 0}, "mean_difference": -0.8, "mean_absolute_difference_as_percent_of_the_mean_size": 11.6, "mean_absolute_difference_in_changes_between_members_as_percent_of_their_mean_size": 25.2}}}]}